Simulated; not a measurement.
{"material": "amorphous SiO₂/largely crystalline HfO₂ with an oxide layer of 50% La and 50% Sc", "family": "dipole layers between amorphous silica and largely crystalline hafnia", "design": {"dopant": "La", "codopant": "Sc", "share": 50}, "added_cations_1e14_per_cm2": {"La": 3.63, "Sc": 3.63}, "method": "Learned potentials made this structure. NEP89 quenched the two films, and PET-MAD relaxed them, and then, with every mass set to 25 u, melted the middle of the stack at 5000 K, held it at 3200 K for 4.5 ps, cooled it to 1400 K in 9 ps and then to 100 K, and relaxed it. r²SCAN at 500 eV (PAW, Γ point, dipole correction) then relaxed it for up to 12 steps, towards 0.12 eV/Å. Atoms tagged 0 stayed where the potentials put them, and those tagged 2 moved as one body. The undoped stacks' and crystalline oxides' values were calculated beforehand in the DFT code, with the same PAW files. A threshold shift is the vacuum step of a blank, which is the same stack with a layer of HfO₂, less this stack's.", "check_against_measurements": "This method missed its check: for six elements, differences between mean shifts were 0.32 V off, where 0.25 was allowed and predicting no change gives 0.44. That supports a large change's direction, and not its size. The other quantities are unchecked. Measured with Sc alone, in other stacks: −0.05 V for a whole film of its oxide, with fixed charge taken out (Adachi et al., ECS Transactions 11(4), 157, 2007).", "limits": "There is no silicon channel, gate metal or fixed charge, and the layer was put at the interface by hand. The potentials have no explicit long-range electrostatics. PET-MAD's energies favour large dipoles more than r²SCAN's do, so it probably exaggerates differences between layers. The slab's free faces can set its gap. The melt's height is fixed by an assumed volume for each oxide, which the added thickness mostly repeats.", "note": "This is one small glass. Its step scatters from glass to glass by 0.6 to 1.2 V, depending on the layer, so only the mean of many is a prediction. A state's shares are as the DFT code divides it among the atoms, and another division would give other shares.", "zero_of_the_shifts": "The blank only adds HfO₂ to HfO₂, which should shift nothing, yet its vacuum step lies 0.26 ± 0.05 V from that of the stack with no layer, for an unknown cause. So the zero of these shifts is unsure by about that much, and those from the blank were mostly more negative than the measured ones.", "threshold_shift_of_all_cells_V": {"mean": -0.437, "standard_error": 0.065, "cells": 128, "mean_from_the_stack_with_no_layer": -0.172}, "r2SCAN": {"vacuum_step_hafnia_less_silica_eV": 0.242, "slab_gap_eV": 3.328, "highest_filled_state_shares": {"O": 0.96, "Si": 0.0, "Hf": 0.04, "Sc": 0.0, "La": 0.0}, "lowest_empty_state_shares": {"O": 0.32, "Si": 0.06, "Hf": 0.03, "Sc": 0.59, "La": 0.01}, "threshold_shift_V": -1.786, "largest_force_left_eV_per_angstrom": 0.069, "dopants": {"La": {"effective_coordination_number": 5.81, "oxygen_bond_angstrom": 2.478, "share_of_its_oxygens_on_Si": 0.36, "share_of_its_oxygens_on_Hf": 0.77}, "Sc": {"effective_coordination_number": 4.19, "oxygen_bond_angstrom": 2.029, "share_of_its_oxygens_on_Si": 0.53, "share_of_its_oxygens_on_Hf": 0.68}}, "Si_O_Si_bridges": 39, "oxygens_on_one_Si": 19, "O_O_bonds": 0}, "structure_from_the_learned_potentials": {"cell_angstrom": [10.5, 10.5, 29.0], "elements": "O Si Si Si O O O Si O O O O O O O Si O O Si Si O O Si O O Si O O Si O Si O Si O Si O O O Si O O O O O Si Si O O O Si O O O O Si O O Si O O O O O Si O Si O Si Si Si O O O O O Hf O Hf O O Hf Hf Hf Hf Hf O O O Hf O O O O Hf O Hf O O O O O O O O O O O O O Hf O Hf Hf O Hf Hf O O O O Hf Hf O O O Hf O O Hf O Hf Hf Hf O O O Hf O O O O Hf O O O Sc O O La Sc O La O O La O O O Sc O Sc O La O", "tags": "11101010011010101100010010001110100001111110111101101010100001010011101011112111111121212122222122121222122212212221111121112221112222112212212111111111111111111111", "positions_angstrom": [[10.161, 5.661, 10.26], [5.818, 9.119, 10.145], [3.005, 7.643, 10.886], [6.634, 8.382, 7.342], [7.934, 4.603, 13.344], [3.826, 2.789, 8.657], [1.923, 5.889, 15.087], [9.465, 2.589, 8.11], [0.504, 2.255, 7.646], [6.627, 8.264, 18.207], [4.366, 8.287, 10.2], [0.215, 10.23, 7.603], [5.009, 9.012, 12.997], [9.564, 5.928, 5.922], [5.473, 0.188, 10.327], [0.152, 10.073, 5.968], [10.251, 9.839, 12.866], [6.302, 2.756, 10.292], [8.408, 1.641, 5.673], [4.251, 2.934, 7.117], [5.741, 6.997, 7.344], [6.292, 1.43, 12.56], [5.97, 5.375, 7.265], [7.142, 5.053, 6.201], [0.565, 8.24, 15.852], [5.689, 0.572, 5.935], [8.088, 7.968, 6.799], [10.138, 7.206, 8.233], [0.545, 8.64, 12.178], [1.356, 1.662, 16.766], [5.932, 4.33, 10.163], [8.391, 1.663, 7.308], [3.446, 3.171, 10.152], [6.766, 9.087, 8.784], [2.854, 0.858, 5.981], [1.548, 0.157, 5.309], [4.211, 0.313, 5.265], [1.226, 0.918, 9.813], [0.28, 7.034, 9.709], [7.395, 0.738, 18.336], [4.327, 4.523, 10.423], [0.515, 7.525, 13.421], [1.852, 3.403, 10.407], [4.683, 4.481, 6.818], [6.812, 7.49, 16.746], [6.511, 8.446, 12.88], [6.792, 5.171, 11.266], [9.702, 2.681, 9.806], [3.076, 2.492, 6.056], [9.436, 3.862, 14.07], [0.549, 3.073, 14.484], [6.43, 4.784, 8.701], [3.084, 6.492, 11.968], [9.149, 4.119, 7.713], [6.503, 5.306, 12.986], [2.651, 0.53, 7.591], [1.918, 7.251, 9.705], [9.586, 7.378, 6.699], [9.504, 0.503, 5.274], [8.792, 3.213, 5.274], [6.974, 1.133, 5.084], [3.968, 2.081, 11.247], [6.045, 9.573, 6.429], [5.574, 1.557, 11.185], [5.433, 1.809, 6.972], [8.686, 4.574, 6.219], [2.18, 8.951, 11.806], [1.508, 7.414, 14.802], [0.664, 2.251, 10.552], [1.196, 0.878, 8.225], [10.322, 8.167, 10.823], [10.424, 8.464, 5.802], [8.874, 5.252, 18.937], [4.199, 5.186, 19.155], [1.257, 2.608, 20.124], [7.964, 4.2, 17.129], [10.169, 1.37, 22.1], [2.971, 3.577, 19.569], [4.947, 7.495, 20.327], [9.711, 3.028, 17.852], [0.005, 1.177, 13.856], [10.34, 4.18, 19.798], [3.064, 6.831, 19.769], [0.89, 10.19, 16.625], [6.669, 5.15, 23.489], [4.286, 0.838, 14.39], [4.921, 9.102, 23.853], [4.67, 2.503, 20.228], [4.921, 7.734, 22.383], [5.152, 0.672, 16.793], [3.165, 3.899, 21.903], [6.669, 6.617, 22.094], [10.173, 3.899, 21.906], [10.169, 5.148, 23.492], [3.167, 1.37, 22.098], [3.337, 9.826, 13.573], [4.916, 3.852, 23.854], [1.422, 9.098, 23.855], [6.682, 6.887, 13.304], [10.168, 6.618, 22.099], [0.471, 1.913, 12.054], [1.421, 3.851, 23.866], [1.418, 1.041, 23.916], [8.419, 1.044, 23.914], [5.154, 10.269, 19.255], [8.416, 6.296, 23.913], [6.676, 3.897, 21.906], [4.92, 1.042, 23.908], [10.255, 4.55, 12.77], [4.92, 2.483, 22.382], [6.677, 9.146, 21.9], [9.159, 1.281, 18.943], [1.419, 7.733, 22.38], [1.418, 6.295, 23.913], [8.42, 7.735, 22.381], [3.344, 1.56, 16.073], [8.687, 10.335, 20.268], [1.375, 7.913, 20.226], [6.704, 3.545, 18.625], [1.634, 5.236, 20.088], [10.169, 10.395, 23.486], [4.575, 9.206, 17.558], [10.448, 10.166, 18.378], [9.373, 4.524, 15.588], [3.171, 6.619, 22.098], [6.672, 10.398, 23.485], [10.171, 9.147, 21.899], [6.912, 2.96, 16.08], [5.605, 1.834, 18.537], [9.651, 0.053, 15.445], [1.418, 2.486, 22.389], [8.421, 2.487, 22.387], [3.168, 10.394, 23.485], [8.424, 3.853, 23.864], [2.855, 8.269, 14.61], [3.169, 3.42, 15.275], [3.168, 5.147, 23.49], [6.673, 1.369, 22.095], [8.303, 7.807, 20.255], [4.921, 6.295, 23.916], [8.423, 9.101, 23.856], [6.948, 9.452, 19.83], [3.168, 9.146, 21.898], [3.903, 2.711, 17.774], [2.857, 10.063, 16.94], [0.72, 3.553, 16.463], [8.222, 7.781, 16.071], [3.418, 7.542, 17.951], [6.625, 5.617, 19.807], [9.226, 8.715, 14.71], [8.802, 2.32, 13.898], [6.736, 1.13, 14.75], [6.629, 5.877, 17.066], [6.815, 8.533, 11.274], [3.878, 5.173, 16.703], [7.544, 9.313, 13.765], [5.485, 8.137, 16.053], [1.927, 4.383, 17.758], [9.014, 4.602, 11.33], [8.824, 2.679, 20.286], [10.09, 8.794, 19.919], [1.762, 0.359, 14.55], [2.663, 4.539, 13.227], [5.11, 4.711, 13.438]]}, "structure_after_r2SCAN": {"cell_angstrom": [10.5, 10.5, 29.0], "elements": "O Si Si Si O O O Si O O O O O O O Si O O Si Si O O Si O O Si O O Si O Si O Si O Si O O O Si O O O O O Si Si O O O Si O O O O Si O O Si O O O O O Si O Si O Si Si Si O O O O O Hf O Hf O O Hf Hf Hf Hf Hf O O O Hf O O O O Hf O Hf O O O O O O O O O O O O O Hf O Hf Hf O Hf Hf O O O O Hf Hf O O O Hf O O Hf O Hf Hf Hf O O O Hf O O O O Hf O O O Sc O O La Sc O La O O La O O O Sc O Sc O La O", "tags": "11101010011010101100010010001110100001111110111101101010100001010011101011112111111121212122222122121222122212212221111121112221112222112212212111111111111111111111", "positions_angstrom": [[10.214, 5.69, 10.27], [5.838, 9.166, 10.153], [3.013, 7.723, 10.879], [6.634, 8.382, 7.342], [7.978, 4.737, 13.362], [3.826, 2.789, 8.657], [2.009, 6.044, 15.095], [9.465, 2.589, 8.11], [0.504, 2.255, 7.646], [6.663, 8.42, 18.244], [4.383, 8.349, 10.192], [0.215, 10.23, 7.603], [5.043, 9.141, 12.98], [9.564, 5.928, 5.922], [5.518, 0.242, 10.313], [0.152, 10.073, 5.968], [10.304, 9.959, 12.833], [6.326, 2.796, 10.308], [8.408, 1.641, 5.673], [4.251, 2.934, 7.117], [5.741, 6.997, 7.344], [6.307, 1.477, 12.575], [5.97, 5.375, 7.265], [7.142, 5.053, 6.201], [0.624, 8.368, 15.855], [5.689, 0.572, 5.935], [8.088, 7.968, 6.799], [10.138, 7.206, 8.233], [0.577, 8.737, 12.162], [1.39, 1.779, 16.766], [5.951, 4.365, 10.182], [8.391, 1.663, 7.308], [3.461, 3.19, 10.151], [6.766, 9.087, 8.784], [2.854, 0.858, 5.981], [1.548, 0.157, 5.309], [4.211, 0.313, 5.265], [1.225, 0.929, 9.815], [0.301, 7.077, 9.716], [7.435, 0.889, 18.414], [4.341, 4.543, 10.421], [0.564, 7.646, 13.425], [1.866, 3.421, 10.364], [4.683, 4.481, 6.818], [6.858, 7.632, 16.797], [6.533, 8.541, 12.887], [6.81, 5.221, 11.273], [9.702, 2.673, 9.785], [3.076, 2.492, 6.056], [9.496, 3.981, 14.126], [0.588, 3.186, 14.508], [6.43, 4.784, 8.701], [3.096, 6.569, 11.952], [9.149, 4.119, 7.713], [6.527, 5.393, 12.994], [2.651, 0.53, 7.591], [1.932, 7.322, 9.686], [9.586, 7.378, 6.699], [9.504, 0.503, 5.274], [8.792, 3.213, 5.274], [6.974, 1.133, 5.084], [3.986, 2.1, 11.245], [6.045, 9.573, 6.429], [5.604, 1.597, 11.195], [5.433, 1.809, 6.972], [8.686, 4.574, 6.219], [2.202, 9.036, 11.767], [1.572, 7.562, 14.797], [0.669, 2.284, 10.528], [1.196, 0.878, 8.225], [10.338, 8.21, 10.829], [10.424, 8.464, 5.802], [8.89, 5.374, 19.002], [4.222, 5.33, 19.191], [1.279, 2.753, 20.158], [8.017, 4.32, 17.2], [10.197, 1.521, 22.152], [3.001, 3.711, 19.609], [4.977, 7.643, 20.37], [9.76, 3.168, 17.905], [0.044, 1.284, 13.86], [10.369, 4.324, 19.869], [3.092, 6.983, 19.823], [0.925, 10.318, 16.658], [6.697, 5.3, 23.541], [4.346, 0.938, 14.444], [4.948, 9.252, 23.906], [4.696, 2.644, 20.271], [4.948, 7.884, 22.435], [5.21, 0.797, 16.838], [3.192, 4.05, 21.955], [6.696, 6.768, 22.146], [10.2, 4.05, 21.958], [10.196, 5.299, 23.544], [3.194, 1.521, 22.15], [3.38, 9.996, 13.545], [4.944, 4.003, 23.906], [1.449, 9.249, 23.907], [6.665, 6.975, 13.304], [10.196, 6.769, 22.151], [0.463, 2.039, 12.045], [1.449, 4.002, 23.918], [1.446, 1.192, 23.968], [8.446, 1.195, 23.966], [5.186, 10.403, 19.297], [8.443, 6.447, 23.965], [6.704, 4.048, 21.958], [4.948, 1.193, 23.96], [10.298, 4.705, 12.837], [4.947, 2.634, 22.434], [6.704, 9.297, 21.952], [9.204, 1.416, 19.014], [1.446, 7.884, 22.432], [1.445, 6.445, 23.965], [8.447, 7.886, 22.433], [3.399, 1.688, 16.115], [8.734, 10.475, 20.321], [1.403, 8.055, 20.274], [6.718, 3.689, 18.653], [1.666, 5.373, 20.12], [10.197, 10.546, 23.538], [4.619, 9.341, 17.597], [10.494, 10.304, 18.404], [9.422, 4.654, 15.631], [3.198, 6.77, 22.15], [6.699, 10.549, 23.537], [10.199, 9.298, 21.951], [7.008, 3.069, 16.113], [5.636, 1.969, 18.592], [9.699, 0.16, 15.435], [1.446, 2.636, 22.442], [8.449, 2.638, 22.439], [3.196, 10.545, 23.537], [8.452, 4.004, 23.916], [2.897, 8.44, 14.576], [3.22, 3.543, 15.307], [3.196, 5.298, 23.542], [6.7, 1.52, 22.147], [8.331, 7.956, 20.3], [4.948, 6.446, 23.968], [8.45, 9.252, 23.908], [6.985, 9.599, 19.886], [3.196, 9.297, 21.95], [3.94, 2.833, 17.812], [2.896, 10.191, 16.946], [0.763, 3.674, 16.506], [8.265, 7.952, 16.122], [3.452, 7.685, 17.998], [6.644, 5.759, 19.868], [9.276, 8.814, 14.718], [8.845, 2.453, 13.919], [6.788, 1.236, 14.798], [6.694, 6.017, 17.101], [6.844, 8.594, 11.278], [3.93, 5.323, 16.763], [7.591, 9.387, 13.759], [5.518, 8.247, 16.094], [1.98, 4.507, 17.782], [9.049, 4.706, 11.415], [8.849, 2.818, 20.339], [10.126, 8.939, 19.966], [1.81, 0.517, 14.525], [2.702, 4.631, 13.275], [5.148, 4.77, 13.436]]}, "run_times": ["melt and quench of 2 cells with the learned potential PET-MAD, 64 runs (164 atoms): 2,180 to 5,998 s each on 4 vCPUs (AMD EPYC, Intel Xeon).", "r²SCAN relaxation, 128 runs (164 atoms): 141 to 934 s each on 16 vCPUs (AMD EPYC, Intel Xeon).", "HSE06 single point, 4 runs (164 atoms): 595 to 769 s each on 16 vCPUs (AMD EPYC, Intel Xeon)."]}